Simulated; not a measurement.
{"formula": "Ba2PtGaN", "space_group": "P2_1/m", "property": "electric field gradients and quadrupole couplings", "method": {"name": "r²SCAN+rVV10", "program": "dft", "known_error": "In our tests on 74 crystals, 83 quadrupole couplings of various elements lay typically 10% from the measured ones, and within 25% four times in five, though small ones can be far off."}, "notes": ["The gradients are for atoms at rest. Vzz is the tensor's principal value of largest size. A coupling is the size of eQVzz/h, for the isotope's tabulated quadrupole moment Q (Stone, IAEA, INDC(NDS)-0833, 2021). A site's number counts its element's sites in the structure's order.", "Spin–orbit coupling is left out, which can move the gradients at and beside Pt. In our tests it moved some heavy elements' by next to nothing, and Bi's in Bi₂Se₃ by over half."], "caution": "Some of these results are doubtful; see the notes after them.", "values": {"sites": {"Ba1": {"Vzz_1e21_V_per_m2": 9.69, "asymmetry": 0.01, "isotope": "137Ba", "quadrupole_coupling_size_MHz": 55.3, "highest_NQR_line_MHz": 27.6}, "Ba2": {"Vzz_1e21_V_per_m2": 3.64, "asymmetry": 0.81, "isotope": "137Ba", "quadrupole_coupling_size_MHz": 20.8, "highest_NQR_line_MHz": 11.5}, "Pt": {"Vzz_1e21_V_per_m2": null}, "Ga": {"Vzz_1e21_V_per_m2": 12.0, "asymmetry": 0.59, "Vzz_axis": "at 88° to its shortest bond (to N)", "isotope": "69Ga", "quadrupole_coupling_size_MHz": 49.5, "highest_NQR_line_MHz": 26.2}, "N": {"Vzz_1e21_V_per_m2": 1.22, "asymmetry": 0.99, "isotope": "14N", "quadrupole_coupling_size_MHz": 0.603, "highest_NQR_line_MHz": 0.602}}}, "structure": {"cell": {"a": 6.402, "b": 4.613, "c": 8.341, "beta": 107.7}, "sites": [["Ba", "2e", 0.1006, 0.25, 0.3533], ["Ba", "2e", 0.2475, 0.25, 0.9791], ["Pt", "2e", 0.6135, 0.25, 0.3652], ["Ga", "2e", 0.5387, 0.25, 0.6808], ["N", "2e", 0.8261, 0.25, 0.8428]], "relaxed_in": "r²SCAN+rVV10", "starting_structure": "a calculated one from the Alexandria database"}, "ground_state": {"method": "r²SCAN+rVV10", "program": "dft", "energy_above_hull_meV_per_atom": 22, "magnetic_order": "none"}, "notes_on_the_results": {"notes": ["In 10²¹ V/m², Vzz comes out as +40.2 (asymmetry 0.86) at Pt. That isn't given as a value, since it's what is left of large parts that cancel, on which our codes have disagreed.", "By Löwdin's projections, Ga's p orbital along the axis of Vzz holds 0.64 electrons, and the two across it 0.70 each on average. These counts move charge from anions to cations, so they compare only between sites with like neighbours, and to about 0.03 electron. In our tests an imbalance of under 0.2 electron followed the gradient poorly.", "At Ba1, Ba2 and N, a coarser mesh of k-points may change the gradient by up to a quarter, or by 0.04 × 10²¹ V/m² where it is small.", "Where the asymmetry is near 1, Vzz's sign and axis say little.", "The remaining notes are on the crystal's structure and ground state.", "The crystal's relaxation moved far from the starting structure."]}, "run_times": {"this_property": ["r²SCAN+rVV10 single point with electric field gradients, 2 runs (10 atoms): 26 s (792 k-points) and 44 s (1,680 k-points) on 16 vCPUs (AMD EPYC).", "r²SCAN+rVV10 single point (10 atoms, 378 k-points): 18 s on 16 vCPUs (AMD EPYC).", "Together these used 23 vCPU-minutes."]}}